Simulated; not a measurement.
{"formula": "Pd8Sn2S", "space_group": "Immm", "property": "electric field gradients and quadrupole couplings", "method": {"name": "r²SCAN", "program": "dft", "known_error": "In our tests on 74 crystals, 83 quadrupole couplings of various elements lay typically 10% from the measured ones, and within 25% four times in five, though small ones can be far off."}, "notes": ["The gradients are for atoms at rest. Vzz is the tensor's principal value of largest size. A coupling is the size of eQVzz/h, for the isotope's tabulated quadrupole moment Q (Stone, IAEA, INDC(NDS)-0833, 2021). A site's number counts its element's sites in the structure's order.", "Spin–orbit coupling is left out, which can move the gradients at and beside Sn. In our tests it moved some heavy elements' by next to nothing, and Bi's in Bi₂Se₃ by over half."], "caution": "Some of these results are doubtful; see the notes after them.", "values": {"sites": {"Pd1": {"Vzz_1e21_V_per_m2": null}, "Pd2": {"Vzz_1e21_V_per_m2": null}, "Pd3": {"Vzz_1e21_V_per_m2": null}, "Sn": {"Vzz_1e21_V_per_m2": -7.59, "asymmetry": 0.19}, "S": {"Vzz_1e21_V_per_m2": -1.1, "asymmetry": 0.68, "Vzz_axis": "along c", "isotope": "33S", "quadrupole_coupling_size_MHz": 1.85, "highest_NQR_line_MHz": 0.992}}}, "structure": {"cell": {"a": 4.554, "b": 5.681, "c": 13.662}, "sites": [["Pd", "4g", 0, 0.2441, 0], ["Pd", "4i", 0, 0, 0.1953], ["Pd", "8l", 0, 0.2458, 0.3694], ["Sn", "4j", 0.5, 0, 0.3197], ["S", "2b", 0, 0.5, 0.5]], "relaxed_in": "r²SCAN", "starting_structure": "a calculated one from the Alexandria database"}, "ground_state": {"method": "r²SCAN", "program": "dft", "energy_above_hull_meV_per_atom": 59, "magnetic_order": "none"}, "notes_on_the_results": {"notes": ["In 10²¹ V/m², Vzz comes out as +1.24 (asymmetry 0.85) at Pd1, +3.7 (asymmetry 0.51) at Pd2 and +1.17 (asymmetry 0.26) at Pd3. That isn't given as a value, since it's what is left of large parts that cancel, on which our codes have disagreed.", "By Löwdin's projections, S's p orbital along the axis of Vzz holds 1.45 electrons, and the two across it 1.48 each on average. These counts move charge from anions to cations, so they compare only between sites with like neighbours, and to about 0.03 electron. In our tests an imbalance of under 0.2 electron followed the gradient poorly.", "At Sn, a coarser mesh of k-points may change the gradient by up to a quarter, or by 0.04 × 10²¹ V/m² where it is small.", "Where the asymmetry is near 1, Vzz's sign and axis say little.", "The remaining notes are on the crystal's structure and ground state.", "The crystal's relaxation began in space group C2/m with 11 atoms in the primitive cell, and ended within 0.03 Å of the higher symmetry of space group Immm."]}, "run_times": {"this_property": ["r²SCAN single point with electric field gradients, 2 runs (11 atoms): 10 s (540 k-points) and 26 s (1,125 k-points) on 16 vCPUs.", "r²SCAN single point (11 atoms, 540 k-points): 17 s on 16 vCPUs (AMD EPYC).", "Together these used 14 vCPU-minutes."]}}